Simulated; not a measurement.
{"formula": "AlSe", "space_group": "C2/m", "property": "spin–orbit splittings at the band edges", "method": {"name": "r²SCAN with spin–orbit coupling", "program": "dft", "known_error": "In our tests on 11 semiconductors with no atom heavier than tellurium, r²SCAN's split-off energies were typically 5% under the measured ones (in Carrier and Wei, arXiv:cond-mat/0403409), while its gaps are usually too narrow, and its spin splittings have had only one test against measurement (Sakano et al., arXiv:1205.3005)."}, "notes": ["The bands, and so the gap, were made self-consistent with spin–orbit coupling, with no atom moved.", "The crystal has an inversion, which with time reversal keeps every level twofold, so no band's spins are split.", "Coordinates of k are in the reciprocal axes of the conventional cell.", "The remaining notes are on the crystal's structure and ground state.", "The gap in r²SCAN+rVV10 is typically 20 to 30% too narrow, by our tests."], "caution": "The crystal's structure or ground state is in some doubt; see the notes after the results.", "values": {"r²SCAN_gap_without_the_coupling_eV": 1.93, "r²SCAN_gap_with_the_coupling_eV": 1.93, "valence_top_at": "zone-boundary point k = (1, 0, −0.5)", "conduction_bottom_at": "near k = (0, 0.39, 0.5)", "valence_spin_splitting_meV": 0, "valence_spin_splitting_coefficient_α_eV_Å": 0, "conduction_spin_splitting_meV": 0, "conduction_spin_splitting_coefficient_α_eV_Å": 0}, "structure": {"cell": {"a": 16.865, "b": 3.759, "c": 9.94, "beta": 106.15}, "sites": [["Al", "4i", 0.0703, 0, 0.0925], ["Al", "4i", 0.2467, 0, 0.6993], ["Al", "4i", 0.3567, 0, 0.5701], ["Se", "4i", 0.0515, 0, 0.3307], ["Se", "4i", 0.3485, 0, 0.3206], ["Se", "4i", 0.3411, 0, 0.9363]], "relaxed_in": "r²SCAN+rVV10", "starting_structure": "a calculated one from the Alexandria database"}, "ground_state": {"method": "r²SCAN+rVV10", "program": "dft", "energy_above_hull_meV_per_atom": 33, "magnetic_order": "none"}, "notes_on_the_results": {"notes": ["Without the coupling, neither edge is a threefold level that lies clear of the other bands, so no split-off energy is given.", "The remaining notes are on the crystal's structure and ground state.", "Another structure of this formula, one built by analogy with a form of GaSe, in space group R3m, lies 21 meV per atom below the crystal."]}, "run_times": {"this_property": ["r²SCAN single point, 2 runs (12 atoms): 9 s (36 k-points) and 16 s (144 k-points) on 4 vCPUs (AMD EPYC).", "r²SCAN single point with band energies (12 atoms, 36 k-points, bands at 62 k-points): 6 s on 16 vCPUs (AMD EPYC).", "r²SCAN single point with band energies, 2 runs (12 atoms, 36 k-points): 13 s (bands at 42 k-points) and 13 s (bands at 41 k-points) on 4 vCPUs (AMD EPYC).", "r²SCAN+SOC single point with band energies (12 atoms, 36 k-points, with a search for the band edges over many further k-points): 10 s on 16 vCPUs (AMD EPYC).", "Together these used 7.7 vCPU-minutes."]}}